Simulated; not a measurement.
{"formula": "RbTl2MnBr6", "space_group": "P1", "property": "electric field gradients and quadrupole couplings", "method": {"name": "r²SCAN+U+rVV10 (U = 1.7 eV on Mn)", "program": "dft", "known_error": "In our tests on 74 crystals, none a known magnet or with a U, 83 quadrupole couplings lay typically 10% from the measured ones, but small ones can be far off, and in four salts with nearly degenerate d orbitals Fe's Mössbauer splittings were mostly 1.6 to 3 times too large."}, "notes": ["The gradients are for atoms at rest. Vzz is the tensor's principal value of largest size. A coupling is the size of eQVzz/h, for the isotope's tabulated quadrupole moment Q (Stone, IAEA, INDC(NDS)-0833, 2021). A site's number counts its element's sites in the structure's order.", "Spin–orbit coupling is left out, which can move the gradients at and beside Tl. In our tests it moved some heavy elements' by next to nothing, and Bi's in Bi₂Se₃ by over half.", "We haven't compared a gradient at Tl1, Tl2, Tl3 and Tl4 with measurement, so the known error doesn't cover it.", "The gradients are those of the magnetic state, whose order, uneven filling of the orbitals or slight distortion can give a site a gradient or an asymmetry that the structure's symmetry forbids. Where it makes a site's atoms differ, the largest is given. An NQR line leaves out the hyperfine field of that order, which would split it.", "The remaining notes are on the crystal's structure and ground state.", "In our tests on five chlorides and bromides, the gap in r²SCAN with a U was up to 1.5 eV too narrow.", "r²SCAN+U+rVV10 can choose the wrong magnetic order, or give one to a crystal that really has none."], "caution": "Some of these results are doubtful; see the notes after them.", "values": {"sites": {"Rb1": {"Vzz_1e21_V_per_m2": 3.85, "asymmetry": 0.46, "isotope": "87Rb", "quadrupole_coupling_size_MHz": 12.4, "highest_NQR_line_MHz": 6.43}, "Rb2": {"Vzz_1e21_V_per_m2": -3.35, "asymmetry": 0.7, "isotope": "87Rb", "quadrupole_coupling_size_MHz": 10.8, "highest_NQR_line_MHz": 5.83}, "Tl1": {"Vzz_1e21_V_per_m2": 4.69, "asymmetry": 0.86}, "Tl2": {"Vzz_1e21_V_per_m2": 3.59, "asymmetry": 0.64}, "Tl3": {"Vzz_1e21_V_per_m2": 6.74, "asymmetry": 0.66}, "Tl4": {"Vzz_1e21_V_per_m2": -4.0, "asymmetry": 0.68}, "Mn1": {"Vzz_1e21_V_per_m2": -0.77, "asymmetry": 0.37, "isotope": "55Mn", "quadrupole_coupling_size_MHz": 6.15, "highest_NQR_line_MHz": 1.8}, "Mn2": {"Vzz_1e21_V_per_m2": -1.04, "asymmetry": 0.37, "isotope": "55Mn", "quadrupole_coupling_size_MHz": 8.3, "highest_NQR_line_MHz": 2.43}, "Br1": {"Vzz_1e21_V_per_m2": 32.0, "asymmetry": 0.12, "Vzz_axis": "towards a neighbouring Mn", "isotope": "79Br", "quadrupole_coupling_size_MHz": 239, "highest_NQR_line_MHz": 120}, "Br2": {"Vzz_1e21_V_per_m2": -10.3, "asymmetry": 0.8, "Vzz_axis": "at 89° to its shortest bond (to Mn)", "isotope": "79Br", "quadrupole_coupling_size_MHz": 77.2, "highest_NQR_line_MHz": 42.5}, "Br3": {"Vzz_1e21_V_per_m2": 5.97, "asymmetry": 0.57, "Vzz_axis": "at 14° to its shortest bond (to Mn)", "isotope": "79Br", "quadrupole_coupling_size_MHz": 44.6, "highest_NQR_line_MHz": 23.4}, "Br4": {"Vzz_1e21_V_per_m2": 26.7, "asymmetry": 0.13, "Vzz_axis": "towards a neighbouring Mn", "isotope": "79Br", "quadrupole_coupling_size_MHz": 199, "highest_NQR_line_MHz": 99.9}, "Br5": {"Vzz_1e21_V_per_m2": 29.7, "asymmetry": 0.48, "Vzz_axis": "towards a neighbouring Mn", "isotope": "79Br", "quadrupole_coupling_size_MHz": 222, "highest_NQR_line_MHz": 115}, "Br6": {"Vzz_1e21_V_per_m2": 32.5, "asymmetry": 0.18, "Vzz_axis": "towards a neighbouring Mn", "isotope": "79Br", "quadrupole_coupling_size_MHz": 243, "highest_NQR_line_MHz": 122}, "Br7": {"Vzz_1e21_V_per_m2": 31.3, "asymmetry": 0.09, "Vzz_axis": "towards a neighbouring Mn", "isotope": "79Br", "quadrupole_coupling_size_MHz": 233, "highest_NQR_line_MHz": 117}, "Br8": {"Vzz_1e21_V_per_m2": 25.4, "asymmetry": 0.32, "Vzz_axis": "towards a neighbouring Mn", "isotope": "79Br", "quadrupole_coupling_size_MHz": 190, "highest_NQR_line_MHz": 96.6}, "Br9": {"Vzz_1e21_V_per_m2": 28.9, "asymmetry": 0.09, "Vzz_axis": "towards a neighbouring Mn", "isotope": "79Br", "quadrupole_coupling_size_MHz": 215, "highest_NQR_line_MHz": 108}, "Br10": {"Vzz_1e21_V_per_m2": 6.66, "asymmetry": 0.72, "Vzz_axis": "at 14° to its shortest bond (to Mn)", "isotope": "79Br", "quadrupole_coupling_size_MHz": 49.7, "highest_NQR_line_MHz": 27.0}, "Br11": {"Vzz_1e21_V_per_m2": -10.2, "asymmetry": 0.85, "Vzz_axis": "at 88° to its shortest bond (to Mn)", "isotope": "79Br", "quadrupole_coupling_size_MHz": 76.3, "highest_NQR_line_MHz": 42.5}, "Br12": {"Vzz_1e21_V_per_m2": 32.3, "asymmetry": 0.08, "Vzz_axis": "towards a neighbouring Mn", "isotope": "79Br", "quadrupole_coupling_size_MHz": 241, "highest_NQR_line_MHz": 121}}}, "structure": {"cell": {"a": 10.946, "b": 8.771, "c": 10.415, "alpha": 91.73, "beta": 92.44, "gamma": 138.53}, "sites": [["Rb", "1a", 0, 0, 0], ["Rb", "1a", 0.6037, 0.0427, 0.4826], ["Tl", "1a", 0.0893, 0.4708, 0.7594], ["Tl", "1a", 0.1101, 0.6165, 0.2455], ["Tl", "1a", 0.5117, 0.528, 0.2608], ["Tl", "1a", 0.6558, 0.515, 0.7447], ["Mn", "1a", 0.0947, 0.0348, 0.5096], ["Mn", "1a", 0.5981, 0.0458, 0.0051], ["Br", "1a", 0.2071, 0.207, 0.7347], ["Br", "1a", 0.2471, 0.4551, 0.4393], ["Br", "1a", 0.2968, 0.5695, 0.0412], ["Br", "1a", 0.3972, 0.1885, 0.4854], ["Br", "1a", 0.4083, 0.0123, 0.836], ["Br", "1a", 0.5049, 0.1393, 0.1756], ["Br", "1a", 0.684, 0.9436, 0.8325], ["Br", "1a", 0.7771, 0.0623, 0.1797], ["Br", "1a", 0.7915, 0.8774, 0.5302], ["Br", "1a", 0.8986, 0.5139, 0.9723], ["Br", "1a", 0.94, 0.6117, 0.5773], ["Br", "1a", 0.9854, 0.8603, 0.2852]], "relaxed_in": "r²SCAN+U+rVV10 (U = 1.7 eV on Mn)", "starting_structure": "a calculated one from the Alexandria database"}, "ground_state": {"method": "r²SCAN+U+rVV10", "program": "dft", "energy_above_hull_meV_per_atom": 95, "magnetic_order": "ferromagnetic", "kind_of_order_is_decided_in_this_method": false}, "notes_on_the_results": {"notes": ["By Löwdin's projections, Br1's p orbital along the axis of Vzz holds 1.65 electrons, and the two across it 1.89 each on average; Br12's p orbital along the axis of Vzz holds 1.65 electrons, and the two across it 1.89 each on average; Br6's p orbital along the axis of Vzz holds 1.63 electrons, and the two across it 1.90 each on average. These counts move charge from anions to cations, so they compare only between sites with like neighbours, and to about 0.03 electron. In our tests such counts followed large changes of a gradient, but not always those of about 10%.", "Where the asymmetry is near 1, Vzz's sign and axis say little.", "The remaining notes are on the crystal's structure and ground state.", "The crystal's relaxation began in space group P1 with 10 atoms in the primitive cell, and didn't keep that symmetry.", "The magnetic order is undecided, since an order that lay near or below parallel spins in rougher runs has no final run on this structure.", "The electrons with a U may settle in several states, and this is the lowest that a search found in this cell."]}, "run_times": {"this_property": ["r²SCAN+U+rVV10 single point with electric field gradients (40 atoms, 48 k-points, spin-polarised): 4.4 min on 16 vCPUs (AMD EPYC).", "r²SCAN+U+rVV10 single point (40 atoms, 48 k-points, spin-polarised): 7.4 min on 16 vCPUs (AMD EPYC).", "Together these used 3.1 vCPU-hours."]}}